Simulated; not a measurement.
{"formula": "Sn3Bi3Sb", "space_group": "P-1", "property": "Mössbauer parameters", "of": {"nucleus": "121Sb"}, "method": {"name": "r²SCAN+rVV10", "program": "dft", "known_error": "In our tests its isomer shifts missed 16 measured ones by 0.5 mm/s on average, and its quadrupole couplings missed 83 measured ones of various elements, three of them Sb's, by 10% in the median."}, "notes": ["The parameters are for atoms at rest. Velocities are for the γ ray of 37.13 keV. The coupling is eQVzz, for the ground level's tabulated quadrupole moment Q of −543 mb (Stone, IAEA, INDC(NDS)-0833, 2021).", "The isomer shift is against InSb, from the density at the nucleus by a straight line that is fitted to the measured shifts of 16 sites. In our tests that line put InSb itself at +0.47 mm/s, and not at zero. How well it ranks similar crystals hasn't been tested.", "Spin–orbit coupling is left out, which can move the gradients at and beside Sn, Bi and Sb. In our tests it moved some heavy elements' by next to nothing, and Bi's in Bi₂Se₃ by over half."], "caution": "The crystal's structure or ground state is in some doubt; see the notes after the results.", "values": {"sites": {"Sb": {"isomer_shift_mm_per_s": -1.95, "quadrupole_coupling_mm_per_s": 2.7, "Vzz_1e21_V_per_m2": -6.15, "asymmetry": 0.71, "Vzz_axis": "towards a neighbouring Sn"}}}, "structure": {"cell": {"a": 7.01, "b": 6.986, "c": 9.345, "alpha": 90.04, "beta": 107.01, "gamma": 101.52}, "sites": [["Sn", "2i", 0.0476, 0.0994, 0.288], ["Sn", "2i", 0.1575, 0.5247, 0.4176], ["Sn", "2i", 0.3779, 0.1841, 0.1364], ["Bi", "2i", 0.2534, 0.7556, 0.9972], ["Bi", "2i", 0.3135, 0.945, 0.5728], ["Bi", "2i", 0.4665, 0.3964, 0.7097], ["Sb", "2i", 0.1051, 0.3155, 0.8537]], "relaxed_in": "r²SCAN+rVV10", "starting_structure": "a calculated one from the Alexandria database"}, "ground_state": {"method": "r²SCAN+rVV10", "program": "dft", "energy_above_hull_meV_per_atom": 67, "magnetic_order": "none"}, "notes_on_the_results": {"notes": ["By Löwdin's projections, Sb's valence shell holds 1.72 s and 3.26 p electrons, of which the p orbital along the axis of Vzz holds 1.11 electrons, and the two across it 1.07 each on average. These counts move charge from anions to cations, so they compare only between sites with like neighbours, and to about 0.03 electron. In our tests an imbalance of under 0.2 electron followed the gradient poorly. In a few test crystals an s electron was worth about −19 mm/s of shift, and a p electron +1.", "The remaining notes are on the crystal's structure and ground state.", "The crystal's relaxation moved far from the starting structure."]}, "run_times": {"this_property": ["r²SCAN+rVV10 single point with electric field gradients, 2 runs (14 atoms): 45 s (245 k-points) and 48 s (486 k-points) on 16 vCPUs.", "r²SCAN+rVV10 single point (14 atoms, 245 k-points): 71 s on 16 vCPUs (Intel Xeon).", "Together these used 44 vCPU-minutes."]}}